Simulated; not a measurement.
{"formula": "MgSO4", "space_group": "Cmcm", "property": "point defect", "of": {"defect": "interstitial O"}, "method": {"name": "r²SCAN supercell at one k-point, searched from several starting structures in PBEsol, corrected for its size, and set against HSE06's band edges", "program": "VASP 6.6.1, with our DFT code for the band edges and the permittivity, our DFT code for the search for higher spins, and pydefect 0.10.1 for the correction", "known_error": "This sort of defect wasn't checked systematically, but donors' levels deeper than 0.1 eV were 0.4 eV from measured ones on average, and anion vacancies' 0.6 eV; formation energies were 0.5 eV off for Schottky and Frenkel pairs, nearly all in halides, and a like calculation of neutral oxygen vacancies was 0.8 eV off."}, "notes": ["Charges from +2 to −2 were calculated, in a supercell of 96 atoms whose images lie 10.4 Å apart. There, at one mean-value k-point, away from Γ, VASP relaxed 16 defect structures with PBEsol, and then, with r²SCAN, the best at each charge that the defect held. A relaxation stops, often at its first step in the second functional, once it is predicted to gain under 4 meV more in the first or 8 meV in the second, and that gain is counted. One that runs out of steps may have up to 50 meV left. The size correction (after Kumagai and Oba) uses a static permittivity of 5.0 to 8.6 by axis.", "The remaining notes are on the crystal's structure and ground state.", "The gap in r²SCAN is typically 20 to 30% too narrow, by our tests."], "values": {"host_band_gap_eV": 7.79, "stable_charges": null, "transition_levels": [{"charges": "+1/0", "above_valence_band_eV": 1.36, "below_conduction_band_eV": 6.43}, {"charges": "0/-2", "above_valence_band_eV": 4.31, "below_conduction_band_eV": 3.48}], "formation_energy_with_fermi_level_at_valence_band_top_eV": {"+1": 2.39, "0": 3.75, "-1": 8.36, "-2": 12.38}, "formation_energy_with_fermi_level_in_mid_gap_eV": 3.75, "growth_for_these_energies": {"favours_the_defect": "most", "chemical_potentials_from_elements_at_0_K_eV": {"O": -1.1}, "in_equilibrium_with": ["O₂ gas at 1000 K and 1 bar"]}, "opposite_growth": {"chemical_potentials_from_elements_at_0_K_eV": {"O": -2.26}, "in_equilibrium_with": ["elemental S", "solid MgO from the Materials Project"], "adds_to_formation_energy_eV": 1.16}, "unpaired_electrons": {"+1": 1, "0": 0, "-2": 0}, "capture_of_a_carrier": {"charge_before": -2, "captures": "hole", "zero_phonon_line_eV": 4.02, "relaxation_energy_eV": 1.61, "mean_phonon_energy_meV": null, "huang_rhys_factor": null, "classical_barrier_to_nonradiative_capture_eV": null, "emission_peak_if_radiative_eV": 2.41, "emission_width_at_300_K_eV": 0.8}}, "structure": {"cell": {"a": 5.184, "b": 7.899, "c": 6.464}, "sites": [["Mg", "4a", 0, 0, 0], ["S", "4c", 0, 0.351, 0.25], ["O", "8f", 0, 0.2493, 0.0621], ["O", "8g", 0.2346, 0.4622, 0.25]], "relaxed_in": "r²SCAN", "starting_structure": "a measured one from the Crystallography Open Database"}, "ground_state": {"method": "r²SCAN", "program": "our DFT code", "energy_above_hull_meV_per_atom": 0, "magnetic_order": "none"}, "notes_on_the_results": {"notes": ["Aligned by the mean electrostatic potential, HSE06's valence-band top lies 0.87 eV below r²SCAN's, and its conduction-band bottom 0.38 eV above r²SCAN's, whose gap is 6.53 eV with the supercell's settings. Unless it is said below, a deep level stays put while those edges move, so its depth changes by that edge's shift.", "The level (0/−2) takes more than one electron at once (negative U), and there the charge −1 lies 0.29 eV higher.", "At a charge of −2, it has 1 S at 1.67 Å and 2 Mg at 1.99 Å, and one O atom has moved 1.0 Å away from it. At a charge of 0, it has 1 O at 1.45 Å and 1 S at 1.55 Å. At a charge of +1, with one unpaired electron and 70% of the atoms' spin on one O, it has 1 O at 1.34 Å.", "From its element at 0 K, whatever else that would form, it costs 1.10 eV less.", "Where a closed shell's last filled and first empty orbitals lay close in energy and were at least partly localised, our DFT code relaxed it in r²SCAN both without spin and as a triplet. For the charge of +2, where they lay 0.06 eV apart, the triplet puts a hole into the valence band, and so isn't counted as a state of the defect; its total energy is 0.39 eV lower than the closed shell's. With the true, wider gap the defect might hold such a triplet, so the spin at +2 is unsure in r²SCAN. No state with opposed spins and no net moment was sought.", "For the charge of +2 the higher spin is passed over only for how its spread carriers are counted. With the true, wider gap the defect might hold them otherwise than in r²SCAN, and that spin might then be the lower. So the energy at a charge of +2 turns on that, and isn't settled. That leaves the list of stable charges unsettled.", "At a charge of −2 the defect can capture a hole from the valence-band top, which frees 4.02 eV. The atoms then rearrange, by 19.6 amu^½ Å in mass-weighted distance, and give 1.61 eV to phonons, so the emission peaks at 2.41 eV. Of that relaxation, 0.36 eV is the correction for the cell's size, mostly for the ions' polarisation beyond it. The motion and its forces are only those within the cell. An atom moves by 1.5 Å or more, so that distance is too long if a like site lies nearer. By the forces that set off that motion, the phonons' mean energy is 58 meV, and so the Huang–Rhys factor is 28. That makes the band 0.72 eV wide at half its height in the cold, and 0.80 eV at 300 K. The two states' parabolas cross 0.90 eV up, which is the classical barrier to capture without light. Any error in HSE06's gap passes into these energies. This capture is at the level (−1/−2), 4.02 eV above the valence-band top and 3.77 eV below the conduction-band bottom. That isn't among the levels above, since the state at a charge of −1 seems to miss being stable by 0.29 eV (which isn't settled) where it comes nearest. In that state, with one unpaired electron and 79% of the atoms' spin on two O, it has 1 S at 1.55 Å. One pair of parabolas doesn't describe so long a move, so the phonons' energy, the Huang–Rhys factor and the barrier can't be trusted. The hole is taken from its band's edge, though by this method it first traps itself in this crystal, by 0.91 eV, which would lower the zero-phonon line by as much. In our tests in GaN, this method's emission peaks were 0.15 to 0.9 eV too low.", "This method gives each carrier all of its band edge's move from r²SCAN to HSE06, or none of it, though a carrier may really take a part. Carriers that several atoms near the defect share are given none, which may leave the calculated state too low at a charge of +2. So the energy at a charge of +2 turns on that, and isn't settled.", "These numbers aren't settled, and are only for information. The charges that came out stable are +1, 0 and −2. With the Fermi level at the valence-band top, the formation energy came out at 2.68 eV at a charge of +2.", "O₂ is taken as no richer than at 1000 K and 1 bar, and all else is at 0 K. With the Fermi level less than 1.60 eV below the conduction-band bottom its energy is below zero, so it would form until it had pushed the Fermi level back.", "Each charge's spin was chosen in PBEsol, unless a triplet was run as above, and at a k-point that splits degenerate levels, so a higher one may be the true one. Only its likeliest places were calculated, so a lower one may have been missed. Only the nearest neighbours are listed, so longer bonds may be left out. HSE06 often makes so wide a gap too narrow, by a few tenths of an eV or, in the widest, by over 2 eV, so levels may lie further from one edge or both than is given, and one just inside the true gap may be missed. The edges' error also passes into the formation energies of charged states, and of those with a shallow or localised carrier."]}, "run_times": {"this_property": ["Our DFT code, r²SCAN single point (12 atoms, 72 k-points): 6 s on 4 vCPUs (AMD EPYC).", "Our DFT code, HSE06 single point with band energies (12 atoms, 48 k-points, bands at 1 k-point): 16 s on 16 vCPUs (AMD EPYC).", "Our DFT code, r²SCAN single point with band energies (12 atoms, 180 k-points, bands at 4 k-points): 10 s on 4 vCPUs (AMD EPYC).", "Our DFT code, r²SCAN DFPT Γ-point phonons, permittivity and Born charges with their ground state (12 atoms, 72 k-points, further k-points of its own for the field's response): 17 s on 16 vCPUs (AMD EPYC).", "pydefect, finite-size charge corrections, 18 runs: 2 to 4 s each on 4 vCPUs, summing to 48 s.", "Our DFT code, r²SCAN relaxation of a supercell's atoms, to compare its spins, 2 runs (97 atoms, 1 k-point): 2.3 min (4 steps) and 5.0 min (spin-polarised, 5 steps) on 4 vCPUs (Intel Xeon).", "Its runs, timed or not, include those on the perfect crystal, and any on an element, but not those behind its hull of competing phases."]}}